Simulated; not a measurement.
{"formula": "GaTiSbO6", "space_group": "P4_2nm", "property": "second-order optical susceptibility", "method": {"name": "r²SCAN perturbation theory to third order, for the electrons at low frequency with the ions held", "program": "The DFT code, with our own scripts for the figures over directions", "known_error": "In our tests on 17 crystals with gaps over 1.5 eV in r²SCAN, a main entry was typically 15% from the one measured with infrared light and at worst 3 times it, in NaNO₂, and small entries were far rougher."}, "notes": ["The response has local fields but no excitons, and keeps r²SCAN's own gap, which is about 2.1 eV on its k-mesh, though a mesh can miss the band edges.", "d is half of χ⁽²⁾, in Voigt's notation with x, y and z along a, b and c. Symmetry, and Kleinman's at low frequency, gives the entries that aren't listed, and all change sign in the inverted crystal.", "A powder's d is Kurtz and Perry's root mean square over orientations, which ignores phase matching. The largest d is a size, without its sign.", "Miller's ratio is the powder's d over the cube of the mean linear susceptibility.", "The values leave out spin–orbit coupling.", "The remaining notes are on the crystal's structure and ground state.", "The gap in r²SCAN is typically 20 to 30% too narrow, by our tests."], "structure": {"cell": {"a": 4.601, "c": 9.058}, "sites": [["Ga", "2a", 0, 0, 0], ["Ti", "2a", 0, 0, 0.3315], ["Sb", "2a", 0, 0, 0.6673], ["O", "4c", 0.1945, 0.1945, 0.1687], ["O", "4c", 0.1947, 0.1947, 0.4989], ["O", "4c", 0.197, 0.197, 0.8333]], "relaxed_in": "r²SCAN", "starting_structure": "a calculated one from the Alexandria database"}, "values": {"powder_d_pm_per_V": 1.14, "largest_d_with_pump_and_harmonic_polarised_alike_pm_per_V": 2.79, "light_polarised_for_that_d": "along c", "d_pm_per_V": {"d33": 2.79, "d31": -0.42}, "refractive_indices_for_light_polarised": {"across c": 2.167, "along c": 2.315}, "miller_ratio_pm_per_V": 0.019}, "ground_state": {"method": "r²SCAN", "program": "dft", "energy_above_hull_meV_per_atom": 12, "magnetic_order": "none"}, "run_times": {"this_property": ["r²SCAN DFPT Raman tensors and χ⁽²⁾ with their ground state (18 atoms, 75 k-points, further k-points of its own for the field's response): 75 s on 16 vCPUs (AMD EPYC)."]}}